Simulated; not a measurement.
{"formula": "Pb2MgBr6", "space_group": "C2/m", "property": "refractive index and optical absorption", "method": {"name": "r²SCAN with spin–orbit coupling, by independent particles, with the shift that would give HSE06's gap without the coupling, and without excitons, local fields or phonons", "program": "dft", "known_error": "In our tests it missed 15 measured gaps of compounds of Tl, Pb or Bi by 0.4 eV on average, mostly too low, and eight refractive indices were 4% too high."}, "notes": ["Each transition is smeared by 0.1 eV, which limits how well an onset is placed.", "Local fields would lower the index and the absorption most for light polarised perpendicular to its layers. In our tests on four layered semiconductors, that index less the one within the layers was 0.2 to 0.6 too high, so a large birefringence may be half the real one, and a small one many times too small or of the wrong sign.", "If this is a halide perovskite, its gap with the coupling is far too narrow: in our tests by 0.5 eV with germanium, and in static cubic cells by 1.1 to 2.1 with tin and 1.5 with lead.", "The remaining notes are on the crystal's structure and ground state.", "Without spin–orbit coupling, the gap in r²SCAN+rVV10 of a halide of Tl or Pb is typically about 10% too narrow.", "With spin–orbit coupling a gap in r²SCAN+rVV10 is usually too narrow, so it needn't be nearer the real one than the gap without."], "caution": "The crystal's structure or ground state is in some doubt; see the notes after the results.", "structure": {"cell": {"a": 15.21, "b": 4.074, "c": 8.636, "beta": 88.85}, "sites": [["Pb", "4i", 0.3791, 0, 0.6077], ["Mg", "2a", 0, 0, 0], ["Br", "4i", -0.0352, 0, 0.3041], ["Br", "4i", 0.2506, 0, 0.3148], ["Br", "4i", 0.385, 0, 0.9538]], "relaxed_in": "r²SCAN+rVV10", "starting_structure": "a calculated one from the Alexandria database"}, "values": {"refractive_index_at_long_wavelengths": 2.23, "electronic_permittivity": 4.96, "refractive_index_at_589_nm": 2.35, "refractive_index_at_589_nm_by_polarisation": {"at 27° from c": 2.32, "along b": 2.35, "at 26° from a": 2.39}, "birefringence_at_long_wavelengths": 0.052, "birefringence_at_589_nm": 0.066, "abbe_number": 13, "onset_of_direct_absorption_at_1_per_μm_eV": 3.37, "onset_above_band_gap_eV": 0.12, "onset_of_direct_absorption_at_10_per_μm_eV": 3.76, "direct_absorption_at_589_nm_per_μm": 0, "efficiency_of_an_ideal_solar_cell_0.5_μm_thick_by_direct_absorption_percent": 1.7}, "ground_state": {"method": "r²SCAN+rVV10", "program": "dft", "energy_above_hull_meV_per_atom": 27, "magnetic_order": "none"}, "notes_on_the_results": {"notes": ["Every transition is moved up by 0.44 eV, which without the coupling would make the least direct gap 3.95 eV, as in HSE06. The coupling narrows r²SCAN's least direct gap by 0.59 eV, to 2.93 eV, which the shift makes 3.37 eV. It narrows r²SCAN's band gap by 0.54 eV, and the same change turns the 3.79 eV in HSE06 into 3.25 eV.", "The polarisations' onsets lie close together: their spread, from where one reaches 1 per μm to where all do, is 0.07 eV.", "Up to 10 eV, the mean ε₂, smoothed by 0.1 eV, has peaks of 7.4 at 4.4 eV and 7.5 at 6.3 eV.", "Without the coupling, by the same functional and shift, absorption would reach 1 per μm at 3.98 eV, which is 0.19 eV above its band gap of 3.79 eV; the spread between polarisations would be 0.30 eV; the index at 589 nm would be 2.28; the Abbe number would be 17.0; a film's efficiency would be 0.0%.", "The remaining notes are on the crystal's structure and ground state.", "The crystal's relaxation moved far from the starting structure."]}, "run_times": {"this_property": ["r²SCAN single point, 2 runs (9 atoms): 6 s (40 k-points) and 23 s (162 k-points) on 4 vCPUs (Intel Xeon).", "r²SCAN single point with band energies (9 atoms, 40 k-points, bands at 86 k-points): 9 s on 16 vCPUs (Intel Xeon).", "r²SCAN single point with band energies, 2 runs (9 atoms, 40 k-points): 7 s (bands at 23 k-points) and 12 s (bands at 22 k-points) on 4 vCPUs (Intel Xeon).", "HSE06 single point with band energies (9 atoms, 30 k-points, bands at 6 k-points): 13 s on 16 vCPUs (Intel Xeon).", "r²SCAN+SOC single point with band energies (9 atoms, 40 k-points, with a search for the band edges over many further k-points): 10 s on 16 vCPUs (Intel Xeon).", "r²SCAN+SOC single point with independent-particle optics (9 atoms, 60 k-points, 1,620-point k-mesh for the optics, 176 bands): 6.7 min on 16 vCPUs (Intel Xeon).", "r²SCAN single point with independent-particle optics (9 atoms, 60 k-points, 1,620-point k-mesh for the optics, 88 bands): 45 s on 16 vCPUs (Intel Xeon).", "r²SCAN single point with independent-particle optics (9 atoms, 80 k-points, 88 bands, k·p interpolation between the k-points): 70 s on 4 vCPUs (Intel Xeon).", "Together these used 2.3 vCPU-hours."]}}